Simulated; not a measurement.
{"formula": "Rb3NaAg2As2", "space_group": "Pm", "property": "Bader charges", "method": {"name": "r²SCAN+rVV10, with Bader's analysis of the density", "program": "our DFT code", "known_error": "In our tests on over 100 crystals, our DFT code's and VASP's mean charges of an element differed by 0.01 e in the median, and by about 0.3 e at most, in perchlorates, where our DFT code's match a calculation with all the electrons."}, "notes": ["A Bader charge is not an oxidation state: in a salt it's usually smaller, and in an alloy it also counts how the atoms share the space.", "Our own script averages the atoms' charges, and gives any maximum of the density on a bond between two like atoms of a non-metal or metalloid to those atoms.", "The remaining notes are on the crystal's structure and ground state.", "The gap in r²SCAN+rVV10 is typically 20 to 30% too narrow, by our tests."], "structure": {"cell": {"a": 6.417, "b": 5.921, "c": 6.529, "beta": 102.29}, "sites": [["Rb", "1a", 0, 0, 0], ["Rb", "1a", 0.3534, 0, 0.6665], ["Rb", "1b", 0.0827, 0.5, 0.3735], ["Na", "1b", 0.6931, 0.5, 0.6735], ["Ag", "2c", 0.5525, 0.2476, 0.201], ["As", "1a", 0.799, 0, 0.4656], ["As", "1b", 0.3319, 0.5, 0.9261]], "relaxed_in": "r²SCAN+rVV10", "starting_structure": "a calculated one from the Open Quantum Materials Database"}, "values": {"mean_charges_e": {"Rb": 0.72, "Na": 0.81, "Ag": -0.25, "As": -1.23}, "mean_basin_volumes_Å3": {"Rb": 28.7, "Na": 12.8, "Ag": 29.8, "As": 42.0}}, "ground_state": {"method": "r²SCAN+rVV10", "program": "our DFT code", "energy_above_hull_meV_per_atom": 32, "magnetic_order": "none"}, "run_times": {"this_property": ["Our DFT code, r²SCAN+rVV10 single point with Bader charges (8 atoms, 168 k-points): 88 s on 4 vCPUs (Intel Xeon)."]}}